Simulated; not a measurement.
{"material": "amorphous Lu₀.₉Ga₀.₁O₁.₅ on GaN", "family": "amorphous insulators on GaN and silicon carbide", "design": {"channel": "GaN", "host": "Lu", "guest": "Ga", "share": 0.1, "nitrogen": 0}, "what": "one cell of amorphous Lu₀.₉Ga₀.₁O₁.₅", "formula": "Ga4Lu36O60", "method": "Quenched from the melt with the learned potential PET-MAD, which also gave the vibrations, and relaxed with its cell in r²SCAN (our DFT code). The gap with vibrations is from one snapshot, so its difference from the gap at rest is noisy. A gap is at Γ. It passes over one filled level for every 20 anions, and up to as many empty ones that are spread over fewer than ten atoms. The optical permittivity is from r²SCAN in VASP.", "check_against_measurements": {"summary": "Barriers for holes were compared with 18 photoemission values from three groups, mostly of simple oxides on GaN. A change of insulator within one group's values was 0.63 eV off, against 1.03 eV for predicting no change, but among the metal oxides alone it was hardly better than predicting no change. Barriers for electrons failed the same check (1.6 eV off, no better than no change), and oxynitrides, the interface's own dipole and the other properties are unchecked.", "properties": {"barrier for holes": {"bar": "missed, with an error in a change of 0.63 eV, where 0.5 was allowed and predicting no change gives 1.03", "least_change_taken_as_resolved": "0.65 eV"}}, "failed": {"barrier for electrons": "an error in a change of 1.63 eV, against a bar of 0.50 and 1.60 for predicting no change"}}, "known_limit": "Against 12 measured cases on GaN and SiC, ten of this method's conduction edges were within about 0.8 eV, as often high as low. MgO's was about 3 eV too low, and that of an oxide of Al and Ti 1.5 eV too high. So a change in the barrier for electrons between insulators was no better than predicting none.", "caveats": ["By our own rule, a cell is partly crystallised if its cations' strongest Bragg peak is over half a perfect crystal's. Glassy ones have 0.15 to 0.4 of it, and some lie between.", "The hybrid's gaps of these glasses can miss those of real films by about 2 eV either way. Silica's is 9.9 eV against a measured 8.9 (Afanas'ev and Stesmans, 2000), and MgO's barriers on GaN are 2.3 eV for holes and 0.1 for electrons, against a measured 1.2 and 2.8 (Supardan and colleagues, 2019)."], "quench_ps": 14.1, "partly_crystallised": true, "density_g_cm3": 9.073, "optical_permittivity_zz": 3.666, "gap_ev": {"r2scan": 3.62, "hse06": 4.749, "dielectric_dependent_pbe0": 5.692, "dielectric_dependent_pbe0_with_vibrations": 5.417}, "cations": {"Ga": {"anions_around": 4.75, "median_bond_angstrom": 1.906}, "Lu": {"anions_around": 6.056, "median_bond_angstrom": 2.228}}, "largest_force_left_ev_angstrom": 0.048, "structure_from_learned_potential": {"lattice_angstrom": [[11.116, 0.0, 0.0], [0.0, 11.116, 0.0], [0.0, 0.0, 11.116]], "sites_fractional": [["Ga", 0.302, 0.3547, 0.5789], ["O", 0.6313, 0.1113, 0.4032], ["O", 0.3261, 0.0755, 0.9788], ["Lu", 0.4213, 0.1858, 0.8364], ["Lu", 0.5303, 0.2569, 0.3017], ["Lu", 0.9667, 0.2933, 0.9668], ["Lu", 0.5321, 0.3923, 0.0317], ["Lu", 0.853, 0.0087, 0.7685], ["O", 0.1188, 0.786, 0.6317], ["O", 0.5963, 0.2434, 0.908], ["O", 0.0027, 0.882, 0.8554], ["Lu", 0.3543, 0.5289, 0.3205], ["O", 0.906, 0.6078, 0.5851], ["Lu", 0.5532, 0.0781, 0.5795], ["O", 0.8729, 0.854, 0.6435], ["Lu", 0.7144, 0.1254, 0.0347], ["Lu", 0.2781, 0.0693, 0.3692], ["O", 0.459, 0.015, 0.7429], ["Lu", 0.5227, 0.6291, 0.7618], ["Lu", 0.3598, 0.6876, 0.0145], ["O", 0.0673, 0.3233, 0.8038], ["O", 0.4081, 0.9646, 0.4944], ["Lu", 0.826, 0.4707, 0.4808], ["O", 0.4344, 0.54, 0.9116], ["Lu", 0.8901, 0.6985, 0.2296], ["Lu", 0.2439, 0.2122, 0.1011], ["O", 0.8738, 0.7328, 0.0436], ["O", 0.5456, 0.2617, 0.6495], ["Lu", 0.2296, 0.618, 0.6092], ["Lu", 0.5458, 0.4314, 0.5402], ["Ga", 0.1046, 0.5008, 0.1294], ["O", 0.8716, 0.2261, 0.1253], ["Lu", 0.272, 0.9139, 0.6302], ["O", 0.5955, 0.9937, 0.1376], ["Lu", 0.8104, 0.1882, 0.4876], ["Lu", 0.7262, 0.2756, 0.7622], ["O", 0.825, 0.9785, 0.1243], ["Lu", 0.7411, 0.73, 0.5863], ["O", 0.6945, 0.9654, 0.8819], ["O", 0.8429, 0.1647, 0.878], ["Lu", 0.9767, 0.4775, 0.7241], ["O", 0.2177, 0.2075, 0.5082], ["O", 0.0797, 0.6734, 0.1817], ["O", 0.3906, 0.4997, 0.6389], ["O", 0.8765, 0.0473, 0.3711], ["Lu", 0.1181, 0.1944, 0.674], ["Lu", 0.6047, 0.6079, 0.2425], ["O", 0.8493, 0.3395, 0.6187], ["O", 0.1353, 0.1692, 0.2716], ["O", 0.1659, 0.943, 0.4614], ["O", 0.9756, 0.8184, 0.3471], ["O", 0.3958, 0.3572, 0.4339], ["Lu", 0.7971, 0.3831, 0.2101], ["O", 0.1362, 0.3576, 0.0375], ["O", 0.3897, 0.1452, 0.2245], ["Lu", 0.97, 0.0832, 0.1943], ["Lu", 0.1578, 0.9871, 0.9204], ["O", 0.6544, 0.8324, 0.4484], ["O", 0.6772, 0.356, 0.4103], ["O", 0.0775, 0.1166, 0.0305], ["O", 0.5223, 0.5959, 0.4187], ["O", 0.4796, 0.4313, 0.2136], ["O", 0.1978, 0.5782, 0.0083], ["O", 0.1519, 0.5566, 0.7666], ["O", 0.9365, 0.479, 0.0983], ["O", 0.4835, 0.8394, 0.9601], ["Lu", 0.2414, 0.4294, 0.8796], ["O", 0.6572, 0.5554, 0.6362], ["Lu", 0.4103, 0.9664, 0.1077], ["Ga", 0.5525, 0.8999, 0.8177], ["O", 0.9453, 0.6413, 0.8316], ["Lu", 0.0602, 0.7195, 0.982], ["O", 0.3653, 0.3093, 0.9804], ["Lu", 0.9818, 0.9359, 0.4975], ["O", 0.3721, 0.7466, 0.6604], ["O", 0.2738, 0.9245, 0.2364], ["O", 0.2951, 0.288, 0.7327], ["Lu", 0.1099, 0.325, 0.3857], ["O", 0.6428, 0.266, 0.1507], ["O", 0.2855, 0.6876, 0.4253], ["Lu", 0.7031, 0.835, 0.0291], ["O", 0.1859, 0.4495, 0.2657], ["O", 0.6998, 0.7707, 0.2119], ["O", 0.8369, 0.4116, 0.858], ["O", 0.7287, 0.1023, 0.6502], ["Lu", 0.7069, 0.9539, 0.2984], ["O", 0.222, 0.8256, 0.992], ["O", 0.92, 0.3333, 0.3745], ["Ga", 0.9887, 0.7632, 0.7281], ["O", 0.7912, 0.56, 0.3153], ["O", 0.6616, 0.6835, 0.8945], ["Lu", 0.1682, 0.7914, 0.3154], ["O", 0.4213, 0.6712, 0.1904], ["O", 0.6845, 0.505, 0.0938], ["O", 0.1966, 0.0419, 0.7462], ["Lu", 0.47, 0.7736, 0.4886], ["O", 0.9647, 0.097, 0.6098], ["O", 0.5937, 0.8028, 0.6859], ["Lu", 0.8019, 0.5732, 0.9541], ["O", 0.1529, 0.4364, 0.5447]]}, "structure_after_r2scan": {"lattice_angstrom": [[11.098, -0.077, -0.342], [-0.077, 11.115, -0.024], [-0.342, -0.024, 11.196]], "sites_fractional": [["Ga", 0.31, 0.3572, 0.5768], ["O", 0.6328, 0.1112, 0.4045], ["O", 0.3266, 0.0759, 0.9822], ["Lu", 0.4115, 0.1812, 0.8384], ["Lu", 0.5348, 0.2603, 0.301], ["Lu", 0.9683, 0.2838, 0.9663], ["Lu", 0.5305, 0.3933, 0.0314], ["Lu", 0.849, 0.0009, 0.7697], ["O", 0.1129, 0.7896, 0.6291], ["O", 0.5923, 0.2456, 0.9045], ["O", 0.0041, 0.8799, 0.8484], ["Lu", 0.3601, 0.5326, 0.3201], ["O", 0.9065, 0.608, 0.5944], ["Lu", 0.5519, 0.0835, 0.5769], ["O", 0.8658, 0.8482, 0.6399], ["Lu", 0.7099, 0.1245, 0.0333], ["Lu", 0.2798, 0.0709, 0.3704], ["O", 0.4573, 0.0162, 0.7378], ["Lu", 0.5152, 0.6272, 0.7626], ["Lu", 0.3595, 0.6874, 0.0112], ["O", 0.0686, 0.3173, 0.807], ["O", 0.4066, 0.9641, 0.4961], ["Lu", 0.8426, 0.4636, 0.4779], ["O", 0.4269, 0.5379, 0.9112], ["Lu", 0.8938, 0.6902, 0.2253], ["Lu", 0.2453, 0.2112, 0.1026], ["O", 0.8723, 0.7377, 0.0413], ["O", 0.5468, 0.2645, 0.6424], ["Lu", 0.2251, 0.618, 0.6066], ["Lu", 0.5541, 0.4353, 0.5411], ["Ga", 0.1067, 0.5076, 0.1266], ["O", 0.8731, 0.227, 0.1227], ["Lu", 0.2738, 0.9194, 0.6329], ["O", 0.5913, 0.9902, 0.1345], ["Lu", 0.8139, 0.1817, 0.4912], ["Lu", 0.7232, 0.273, 0.7622], ["O", 0.8209, 0.98, 0.1228], ["Lu", 0.7319, 0.7208, 0.5818], ["O", 0.6917, 0.9615, 0.879], ["O", 0.8378, 0.1584, 0.8786], ["Lu", 0.9693, 0.4734, 0.7356], ["O", 0.2221, 0.2079, 0.5089], ["O", 0.085, 0.6806, 0.1794], ["O", 0.395, 0.506, 0.6307], ["O", 0.8776, 0.0447, 0.3702], ["Lu", 0.1189, 0.1992, 0.6687], ["Lu", 0.6088, 0.6093, 0.2468], ["O", 0.852, 0.337, 0.623], ["O", 0.1388, 0.1718, 0.2677], ["O", 0.165, 0.9465, 0.4616], ["O", 0.9757, 0.8116, 0.349], ["O", 0.3971, 0.3615, 0.4297], ["Lu", 0.8015, 0.3833, 0.2066], ["O", 0.1361, 0.3609, 0.0423], ["O", 0.3904, 0.1437, 0.2297], ["Lu", 0.9689, 0.0821, 0.1959], ["Lu", 0.1567, 0.9903, 0.9158], ["O", 0.6486, 0.8333, 0.4439], ["O", 0.6812, 0.3588, 0.4168], ["O", 0.0762, 0.1124, 0.0303], ["O", 0.5332, 0.6006, 0.4237], ["O", 0.4822, 0.4353, 0.2124], ["O", 0.1915, 0.5834, 0.0036], ["O", 0.1499, 0.5528, 0.7586], ["O", 0.9357, 0.4897, 0.1089], ["O", 0.4792, 0.8367, 0.9504], ["Lu", 0.2383, 0.4294, 0.8816], ["O", 0.6568, 0.5528, 0.6578], ["Lu", 0.4025, 0.9588, 0.1096], ["Ga", 0.5472, 0.8958, 0.8108], ["O", 0.9457, 0.64, 0.8368], ["Lu", 0.0576, 0.7296, 0.9842], ["O", 0.3619, 0.3062, 0.9817], ["Lu", 0.9829, 0.9275, 0.5012], ["O", 0.3667, 0.7506, 0.6665], ["O", 0.2703, 0.9265, 0.2394], ["O", 0.2977, 0.2979, 0.7323], ["Lu", 0.1166, 0.327, 0.3787], ["O", 0.6428, 0.2654, 0.1517], ["O", 0.2897, 0.6876, 0.4253], ["Lu", 0.6974, 0.8334, 0.0289], ["O", 0.1867, 0.4579, 0.2664], ["O", 0.7071, 0.7692, 0.2112], ["O", 0.8389, 0.4076, 0.8649], ["O", 0.7288, 0.1017, 0.6502], ["Lu", 0.7056, 0.9514, 0.2986], ["O", 0.2274, 0.834, 0.9964], ["O", 0.9251, 0.3268, 0.375], ["Ga", 0.9846, 0.7508, 0.7192], ["O", 0.7957, 0.5573, 0.3189], ["O", 0.6561, 0.6818, 0.8977], ["Lu", 0.1684, 0.795, 0.3195], ["O", 0.4256, 0.6772, 0.1887], ["O", 0.6855, 0.5084, 0.0942], ["O", 0.2061, 0.0522, 0.7481], ["Lu", 0.4678, 0.7769, 0.4951], ["O", 0.9639, 0.0907, 0.6123], ["O", 0.5904, 0.7998, 0.6791], ["Lu", 0.7997, 0.5738, 0.9543], ["O", 0.1585, 0.4367, 0.5361]]}, "run_times": ["r²SCAN and HSE06 on the channel's crystal in our DFT code (4 atoms): 11 s on 16 vCPUs (Intel Xeon).", "melt, quench and vibrations of the glass with PET-MAD, 6 runs (100 atoms): 2,247 to 3,230 s each on 4 vCPUs (AMD EPYC).", "r²SCAN relaxation of the glass in our DFT code, 6 runs (100 atoms): 243 to 832 s each on 16 vCPUs (AMD EPYC, Intel Xeon).", "levels of the glass in our DFT code, once with HSE06 and twice with dielectric-dependent PBE0, 6 runs (100 atoms): 797 to 1,416 s each on 16 vCPUs (Intel Xeon).", "melt and quench of the insulator on the channel with PET-MAD, 10 runs (282 atoms): 1,160 to 3,391 s each on 16 vCPUs (AMD EPYC).", "r²SCAN relaxation of the stack in our DFT code, 10 runs (372 atoms): 436 to 831 s each on 16 vCPUs (Intel Xeon)."]}